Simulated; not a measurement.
{"formula": "LaYSe2", "space_group": "R3m", "property": "electric field gradients and quadrupole couplings", "method": {"name": "r²SCAN+rVV10", "program": "dft", "known_error": "In our tests on 74 crystals, 83 quadrupole couplings of various elements lay typically 10% from the measured ones, and within 25% four times in five, though small ones can be far off."}, "notes": ["The gradients are for atoms at rest. Vzz is the tensor's principal value of largest size. A coupling is the size of eQVzz/h, for the isotope's tabulated quadrupole moment Q (Stone, IAEA, INDC(NDS)-0833, 2021). A site's number counts its element's sites in the structure's order."], "caution": "Some of these results are doubtful; see the notes after them.", "structure": {"cell": {"a": 4.078, "c": 21.791}, "sites": [["La", "3a", 0, 0, 0], ["Y", "3a", 0, 0, 0.1762], ["Se", "3a", 0, 0, 0.5805], ["Se", "3a", 0, 0, 0.7619]], "relaxed_in": "r²SCAN+rVV10", "starting_structure": "a calculated one from the Alexandria database"}, "values": {"sites": {"La": {"Vzz_1e21_V_per_m2": -2.65, "asymmetry": 0.0, "Vzz_axis": "along c", "isotope": "139La", "quadrupole_coupling_size_MHz": 13.2, "highest_NQR_line_MHz": 2.83}, "Y": {"Vzz_1e21_V_per_m2": -1.09, "asymmetry": 0.0}, "Se1": {"Vzz_1e21_V_per_m2": 0.15, "asymmetry": 0.0}, "Se2": {"Vzz_1e21_V_per_m2": 0.64, "asymmetry": 0.0}}}, "ground_state": {"method": "r²SCAN+rVV10", "program": "dft", "energy_above_hull_meV_per_atom": 34, "magnetic_order": "none"}, "notes_on_the_results": {"notes": ["At Y, Se1 and Se2, a coarser mesh of k-points may change the gradient by up to a quarter, or by 0.04 × 10²¹ V/m² where it is small.", "The remaining notes are on the crystal's structure and ground state.", "The crystal lies 34 meV per atom above another structure of this formula, one built by analogy with a form of LaErSe₂, in space group R-3m."]}, "run_times": {"this_property": ["r²SCAN+rVV10 single point with electric field gradients, 2 runs (4 atoms): 30 s (4,000 k-points) and 48 s (10,800 k-points) on 16 vCPUs (Intel Xeon)."]}}